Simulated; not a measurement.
{"molecule": "IrMe3", "what": "How trimethyliridium ionises, takes up an electron and breaks into ions, in the gas", "formula": "C3H9Ir", "ligands": {"Me": "methyl"}, "about": "Each species is calculated as one molecule in vacuum, in its lowest form found. Molecules are chosen to fill series, and some have never been made.", "series": ["The ions of MMe3, in the gas", "The ions of IrX3, in the gas", "The ions of IrMeₙ, in the gas", "The ions of IrMe₃₋ₙFₙ, in the gas", "The ions of IrMe₃₋ₙClₙ, in the gas", "Ions by the loss of Me from MMe3, in the gas", "Ions by the loss of X from IrX3, in the gas", "Ions by the loss of Me from IrMeₙ, in the gas"], "method": {"program": "PySCF 2.15.1, with density fitting. Our own code converges most of its orbitals, by direct minimisation, moves the atoms, and does some of its sums in a faster order.", "structures": "Relaxed in ωB97X-D3(BJ) and def2-TZVP (def2-SVP on C and H past 12 atoms), with core potentials beyond Kr, and with diffuse s and p functions for an anion. Differences of its forces gave the harmonic vibrations. Hirshfeld's charges and spins rest on spherical, spin-restricted Hartree–Fock atoms in their ground configurations, with fractional fillings.", "search": "A neutral's shapes, conformers and spins were searched with the learned potential OrbMol-v2, and then with DFT. Each ion was relaxed in its likely spins, first in def2-SVP, from the neutral's structure, from forms that the potential proposed and, with up to 8 atoms, from stretched and bent ones. It's the lowest form that any start reached, even if its bonds changed. Other isomers weren't searched for, and may lie lower.", "energies": "Differences of single points on those structures, with all electrons and scalar relativity (X2C), in x2c-TZVPPall with diffuse s, p and d functions (on H, x2c-TZVPall with a diffuse s). Each electronic state is the lowest found in ωB97X-D3(BJ), and the other methods start from it. Open shells are unrestricted, and so is a singlet where that was found to lower it. The main method is ωB97M-V, whose VV10 term is added after convergence, and B2GP-PLYP is a double hybrid. Each species has the spin that is lowest in ωB97M-V, unless all three other functionals put another lower. PBE0, and r²SCAN more so, tend to spread a hole or an extra electron too widely, which makes such ions too stable. An anion counts only if it holds its electron, in ωB97M-V and at its own structure, since the energy of one that doesn't depends on the basis.", "CCSD(T)": "On BHandHLYP's determinant of the same state, in x2c-QZVPPall with diffuse s to f functions (on H, x2c-TZVPPall with diffuse s and p). The empty orbitals are cut to the natural ones with fillings over about 10⁻⁴, and MP2 adds the rest. The valence is correlated, with the outer core of groups 1 to 12 and the filled d shell of groups 13 and 14. It isn't extrapolated to a complete basis.", "shared_terms": "Every method's value includes the same spin–orbit shift, from two-component X2C with Boettger's screening, in a split-valence basis, with 30% exact and 70% non-collinear Slater exchange, whose spin part is scaled where a transition metal's spin would otherwise change. In tests that scaling itself lowered a state by up to 0.14 eV (2% of an ionisation energy), and which states had it isn't recorded. The shift can also miss much of a degenerate level's lowering, which matters most in small radicals of heavy metals. Adiabatic values and thresholds are for 0 K, with the same unscaled zero-point energies. Vertical ones have none. An affinity is positive where the anion lies below the neutral.", "neutrals_whose_search_was_refined_in_PBE0-D3(BJ)_in_dft": ["CH3"]}, "checks_against_measurements": ["On 24 measured vertical ionisation energies of transition metals' compounds (d⁰ and d¹⁰ halides and oxides, metallocenes and two carbonyls), ωB97M-V is off by a mean of 0.22 eV (2.3%), which passes the limit of 5% that was set beforehand, as do its trends. It had no case like this one, so this counts as unchecked.", "On 23 measured adiabatic ionisation energies of transition metals' compounds (small oxides, carbonyls, Cp compounds and three monofluorides), ωB97M-V is off by a mean of 0.22 eV (2.9%), which passes the limit of 5% that was set beforehand, as do its trends. It had no case like this one, so this counts as unchecked.", "On 36 measured adiabatic electron affinities of transition metals' compounds (mostly oxides and carbonyls, with only two halides), ωB97M-V is off by a mean of 0.20 eV (9.8%), which passes the limit of 12% that was set beforehand, as do its trends. It had no case like this one, so this counts as unchecked.", "On 14 measured vertical detachment energies (two thirds of them of metal halides' closed-shell anions), ωB97M-V is off by a mean of 0.13 eV (2.7%), but that is too few to judge. It gave no value for 1 more. Its mean signed error is -2.0%, and its largest is 0.22 eV. Its differences between related molecules are 17% off, and 5 of the 5 that are clearly not zero have the right sign. The other methods' mean errors are PBE0-D3(BJ) 11.1% on 14, r²SCAN-D4 15.0% on 14, B2GP-PLYP-D3(BJ) 5.4% on 14, CCSD(T) 1.2% on 14.", "On 16 measured thresholds of dissociative ionisation (of halomethanes, three hydrides and three carbonyls), ωB97M-V is off by a mean of 0.25 eV (2.1%), which passes the limit of 3% that was set beforehand, as do its trends. It had no case like this one, so this counts as unchecked.", "Vertical affinities and the other thresholds have no check of their own."], "check_of_the_search": "120 of these molecules, of up to 25 atoms, were drawn at random and calculated again from other starts, with twice the search. Of 63 main-group ones, 59 kept their ionisation energies and adiabatic affinity within 0.05 eV (about 0.5% of an ionisation energy), and in 1 a value changed by over 0.2 eV or only one search found the ion. Of 57 with a transition metal, 54 kept their ionisation energies and adiabatic affinity within 0.05 eV (about 0.5% of an ionisation energy), and in none a value changed by over 0.2 eV or only one search found the ion.", "check_in_a_second_code": "Psi4 1.11 repeated ωB97M-V's single points for 56 small molecules drawn at random, from its own first guess and with no search for the electronic state. Of 99 adiabatic ionisation energies and affinities, 88 agree within 0.02 eV (about 0.2% of an ionisation energy, or 1% of an affinity), and 9 differ by over 0.1 eV. In 8 of those Psi4's total energies are the higher, as they would be if it stopped in a higher state. The median difference is 0.3 meV. ", "doubts": ["Some of these results are doubtful; see the notes after them."], "ionisation": {"vertical_ionisation_energy": {"eV": {"ωB97M-V": 7.53, "PBE0-D3(BJ)": 7.45, "r²SCAN-D4": 7.4, "B2GP-PLYP-D3(BJ)": 7.57, "CCSD(T)": 7.64}, "agreement": "They agree on its sign, and span 0.24 eV (3% of ωB97M-V's).", "of_which_eV": {"spin–orbit": -0.23}}, "adiabatic_ionisation_energy": {"eV": {"ωB97M-V": 7.51, "PBE0-D3(BJ)": 7.41, "r²SCAN-D4": 7.35, "B2GP-PLYP-D3(BJ)": 7.53, "CCSD(T)": 7.6}, "agreement": "They agree on its sign, and span 0.25 eV (3% of ωB97M-V's).", "of_which_eV": {"zero-point": 0.02, "spin–orbit": -0.2}}, "the_ion's_relaxation_from_the_neutral's_structure_in_ωB97M-V_eV": -0.08, "the_orbital_that_is_emptied_in_ωB97M-V": {"percent_on": {"Ir 5d": 83, "Ir 6s": 10}, "rms_radius_Å": 1.3, "without_that_electron_it_is_a": "doublet"}}, "attachment": {"adiabatic_electron_affinity": {"eV": {"ωB97M-V": 0.59, "PBE0-D3(BJ)": 0.43, "r²SCAN-D4": 0.4, "B2GP-PLYP-D3(BJ)": 0.41, "CCSD(T)": 0.57}, "agreement": "They agree on its sign, and span 0.19 eV (32% of ωB97M-V's).", "of_which_eV": {"zero-point": 0.11, "spin–orbit": 0.05}}, "anion's_vertical_detachment_energy": {"eV": {"ωB97M-V": 1.66, "PBE0-D3(BJ)": 1.59, "r²SCAN-D4": 1.52, "B2GP-PLYP-D3(BJ)": 1.73, "CCSD(T)": 1.67}, "agreement": "They agree on its sign, and span 0.21 eV (13% of ωB97M-V's).", "of_which_eV": {"spin–orbit": -0.2}}, "the_extra_electron's_orbital_in_the_relaxed_anion_in_ωB97M-V": {"percent_on": {"Ir 5d": 65, "C 2p": 24, "H 1s": 4}, "rms_radius_Å": 1.6, "note": "One of the two states is a broken-symmetry singlet, which can make this orbital too local.", "without_that_electron_it_is_a": "singlet"}, "notes": ["At the neutral's structure, IrMe3⁻ isn't bound in these calculations, so no vertical affinity is given."]}, "breaking": {"a_threshold_is": "The least energy that an electron has to bring, for two parts at rest in their lowest forms. An ion can appear later than that, since no barrier or rate of breaking is calculated, and attachment happens only at the molecule's resonances, which aren't calculated either. A negative threshold means that the step gives out energy. To break a bond into neutrals or an ion pair, an electron usually has to excite the molecule first, which can take several eV more than the energy given. Only the breaks that are listed were calculated, and another, such as one within a ligand or the loss of H2 or HX, may need less.", "breaks": [{"parts": [{"species": "IrMe2", "name": "dimethyliridium", "spins": {"IrMe2": "doublet", "IrMe2⁺": "triplet", "IrMe2⁻": "singlet"}, "in_ωB97M-V_eV": {"adiabatic ionisation energy": 7.9, "adiabatic electron affinity": 0.86}}, {"species": "CH3", "name": "methyl radical", "spins": {"CH3": "doublet", "CH3⁺": "singlet", "CH3⁻": "singlet"}, "in_ωB97M-V_eV": {"adiabatic ionisation energy": 9.74, "adiabatic electron affinity": 0.05}}], "thresholds": [{"bond dissociation energy at 0 K": "IrMe3 → IrMe2 + CH3", "eV": {"ωB97M-V": 2.6, "PBE0-D3(BJ)": 2.66, "r²SCAN-D4": 2.64, "B2GP-PLYP-D3(BJ)": 2.71, "CCSD(T)": 2.7}, "agreement": "They agree on its sign, and span 0.11 eV (4% of ωB97M-V's).", "of_which_eV": {"zero-point": -0.19, "spin–orbit": -0.27}}, {"dissociative ionisation": "e⁻ + IrMe3 → IrMe2⁺ + CH3 + 2 e⁻", "eV": {"ωB97M-V": 10.5, "PBE0-D3(BJ)": 10.48, "r²SCAN-D4": 10.44, "B2GP-PLYP-D3(BJ)": 10.62, "CCSD(T)": 10.65}, "agreement": "They agree on its sign, and span 0.21 eV (2% of ωB97M-V's).", "of_which_eV": {"zero-point": -0.18, "spin–orbit": -0.31}, "dissociation_energy_of_IrMe3⁺_into_these_in_ωB97M-V_eV": 2.99}, {"dissociative ionisation": "e⁻ + IrMe3 → IrMe2 + CH3⁺ + 2 e⁻", "eV": {"ωB97M-V": 12.33, "PBE0-D3(BJ)": 12.65, "r²SCAN-D4": 12.79, "B2GP-PLYP-D3(BJ)": 12.48, "CCSD(T)": 12.51}, "agreement": "They agree on its sign, and span 0.46 eV (4% of ωB97M-V's).", "of_which_eV": {"zero-point": -0.15, "spin–orbit": -0.27}, "dissociation_energy_of_IrMe3⁺_into_these_in_ωB97M-V_eV": 4.82}, {"dissociative attachment": "e⁻ + IrMe3 → IrMe2⁻ + CH3", "eV": {"ωB97M-V": 1.74, "PBE0-D3(BJ)": 1.74, "r²SCAN-D4": 1.64, "B2GP-PLYP-D3(BJ)": 1.57, "CCSD(T)": 1.52}, "agreement": "They agree on its sign, and span 0.22 eV (13% of ωB97M-V's).", "of_which_eV": {"zero-point": -0.25, "spin–orbit": 0.0}, "dissociation_energy_of_IrMe3⁻_into_these_in_ωB97M-V_eV": 2.33}, {"dissociative attachment": "e⁻ + IrMe3 → IrMe2 + CH3⁻", "eV": {"ωB97M-V": 2.54, "PBE0-D3(BJ)": 2.73, "r²SCAN-D4": 2.77, "B2GP-PLYP-D3(BJ)": 2.76, "CCSD(T)": 2.65}, "agreement": "They agree on its sign, and span 0.23 eV (9% of ωB97M-V's).", "of_which_eV": {"zero-point": -0.23, "spin–orbit": -0.27}, "dissociation_energy_of_IrMe3⁻_into_these_in_ωB97M-V_eV": 3.13}, {"ion pair": "e⁻ + IrMe3 → IrMe2⁺ + CH3⁻ + e⁻", "eV": {"ωB97M-V": 10.45, "PBE0-D3(BJ)": 10.55, "r²SCAN-D4": 10.57, "B2GP-PLYP-D3(BJ)": 10.67, "CCSD(T)": 10.6}, "agreement": "They agree on its sign, and span 0.22 eV (2% of ωB97M-V's).", "of_which_eV": {"zero-point": -0.21, "spin–orbit": -0.31}}]}], "notes": ["In ωB97M-V the lowest dissociative ionisation here is e⁻ + IrMe3 → IrMe2⁺ + CH3 + 2 e⁻, at 10.50 eV. It's the lowest in the other methods too.", "In ωB97M-V the lowest dissociative attachment here is e⁻ + IrMe3 → IrMe2⁻ + CH3, at 1.74 eV. It's the lowest in the other methods too."]}, "structures": [{"species": "IrMe3", "spin": "singlet", "spins_relaxed": ["singlet", "triplet", "quintet"], "starts_relaxed": {"by the learned potential": 30, "by DFT": 3}, "in_ωB97X-D3(BJ)": {"parts": [{"part": "Ir", "count": 1, "Hirshfeld_charge_e": 0.2}, {"part": "Me", "count": 3, "distances_Å": {"Ir–C": 1.982}, "Hirshfeld_charge_e": -0.07}], "angles_degrees": {"C–Ir–C": [105, 106]}, "zero_point_energy_eV": 2.942, "atoms_Å": "Ir 0.000 0.000 0.000; C 0.103 -1.383 1.417; H -0.029 -2.412 1.046; H 1.090 -1.306 1.917; H -0.679 -1.172 2.176; C 1.363 -0.514 -1.345; H 2.368 -0.426 -0.885; H 1.314 0.202 -2.191; H 1.239 -1.537 -1.737; C -1.752 -0.279 -0.885; H -2.558 -0.052 -0.158; H -1.843 0.439 -1.727; H -1.898 -1.301 -1.272"}}, {"species": "IrMe3⁺", "spin": "doublet", "⟨S²⟩_in_ωB97M-V": 0.75, "spins_relaxed": ["doublet", "quartet"], "starts_relaxed": {"by the learned potential": 24, "by DFT": 3}, "in_ωB97X-D3(BJ)": {"parts": [{"part": "Ir", "count": 1, "Hirshfeld_charge_e": 0.6, "Hirshfeld_spin": 0.96}, {"part": "Me", "count": 3, "distances_Å": {"Ir–C": 1.98}, "Hirshfeld_charge_e": 0.13, "Hirshfeld_spin": 0.01}], "angles_degrees": {"C–Ir–C": [110]}, "zero_point_energy_eV": 2.963, "atoms_Å": "Ir 0.000 0.000 0.000; C -0.537 -0.278 -1.886; H -1.636 -0.168 -1.937; H -0.227 -1.281 -2.221; H -0.047 0.508 -2.488; C -0.894 -1.339 1.153; H -0.587 -1.136 2.195; H -1.984 -1.195 1.043; H -0.599 -2.356 0.847; C 1.965 -0.179 0.169; H 2.424 0.597 -0.472; H 2.224 0.000 1.228; H 2.279 -1.186 -0.148"}}, {"species": "IrMe3⁻", "spin": "doublet", "⟨S²⟩_in_ωB97M-V": 0.76, "spins_relaxed": ["doublet", "quartet"], "starts_relaxed": {"by the learned potential": 20, "by DFT": 3}, "in_ωB97X-D3(BJ)": {"parts": [{"part": "Ir", "count": 1, "Hirshfeld_charge_e": -0.06, "Hirshfeld_spin": 0.82}, {"part": "Me", "count": 1, "distances_Å": {"Ir–C": 2.003}, "Hirshfeld_charge_e": -0.23, "Hirshfeld_spin": 0.01}, {"part": "Me", "count": 2, "distances_Å": {"Ir–C": 2.109}, "Hirshfeld_charge_e": -0.36, "Hirshfeld_spin": 0.08}], "angles_degrees": {"C–Ir–C": [94, 155]}, "zero_point_energy_eV": 2.834, "atoms_Å": "Ir 0.000 0.000 0.000; C 0.708 1.382 -1.266; H 1.805 1.521 -1.165; H 0.507 1.069 -2.312; H 0.228 2.372 -1.117; C 1.625 -1.310 -0.301; H 2.533 -0.839 0.138; H 1.847 -1.492 -1.372; H 1.518 -2.304 0.187; C -1.999 0.643 -0.188; H -2.746 -0.006 0.320; H -2.325 0.755 -1.243; H -2.084 1.649 0.282"}}], "notes_on_the_results": {"doubts": ["The spin–orbit shift, which is only rough for a transition metal's ions, is 0.31 eV for e⁻ + IrMe3 → IrMe2⁺ + CH3 + 2 e⁻ (and over 0.3 eV for 1 more threshold).", "The triplet of IrMe2⁻ lies too close to its singlet to be sure of its spin.", "In ωB97M-V, IrMe3 at the anion's structure is a mixture of spins (⟨S²⟩ is 0.38, against 0.00 for a pure singlet), and no energy is corrected for that."]}, "run_times": ["search over shapes, conformers and spins, with the learned potential OrbMol-v2, 2 runs (9 to 13 atoms): 29 to 38 s each on 4 vCPUs (AMD EPYC).", "ωB97X-D3(BJ) relaxations of a neutral species, with its vibrations, and its single points in four functionals and with spin–orbit coupling, and its ions at that structure, its Hartree–Fock orbitals and its dipole in small fields, in PySCF (13 atoms): 354 s on 8 vCPUs (AMD EPYC).", "CCSD(T) in a quadruple-zeta basis, in PySCF, 5 runs (13 atoms): 289 to 2,077 s each on 16 vCPUs (AMD EPYC, Intel Xeon).", "search over the ions' shapes, conformers and spins, with the learned potential OrbMol-v2, 3 runs (4 to 13 atoms): 24 to 64 s each on 4 vCPUs (AMD EPYC, Intel Xeon).", "ωB97X-D3(BJ) relaxations of a cation, with its vibrations, and its single points in four functionals and with spin–orbit coupling, in PySCF (13 atoms): 391 s on 8 vCPUs (Intel Xeon).", "ωB97X-D3(BJ) relaxations of an anion, with its vibrations, and its single points in four functionals and with spin–orbit coupling, in PySCF (13 atoms): 546 s on 8 vCPUs (AMD EPYC).", "ωB97X-D3(BJ) relaxations of a neutral species, with its vibrations, and its single points in four functionals and with spin–orbit coupling, and its ions at that structure, its Hartree–Fock orbitals and its dipole in small fields, in PySCF, 2 runs (4 to 9 atoms): 35 to 980 s each on 4 vCPUs (AMD EPYC).", "CCSD(T) in a quadruple-zeta basis, in PySCF, 6 runs (9 atoms): 146 to 541 s each on 8 vCPUs (AMD EPYC, Intel Xeon).", "ωB97X-D3(BJ) relaxations of a cation, with its vibrations, and its single points in four functionals and with spin–orbit coupling, in PySCF, 2 runs (4 to 9 atoms): 17 to 773 s each on 4 vCPUs (AMD EPYC).", "ωB97X-D3(BJ) relaxations of an anion, with its vibrations, and its single points in four functionals and with spin–orbit coupling, in PySCF, 2 runs (4 to 9 atoms): 29 to 928 s each on 4 vCPUs (AMD EPYC).", "CCSD(T) in a quadruple-zeta basis, in PySCF, 3 runs (4 atoms): 9 to 14 s each on 4 vCPUs (AMD EPYC).", "a repeat of two charges' ωB97M-V single points, for the orbital between them, in PySCF (13 atoms): 101 s on 8 vCPUs (Intel Xeon)."]}